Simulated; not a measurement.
{"formula": "YAlGeO5", "space_group": "Pbam", "property": "band gap", "method": {"name": "HSE06, without phonons or spin–orbit coupling, but for the values that name the coupling", "program": "dft"}, "structure": {"cell": {"a": 7.242, "b": 8.335, "c": 5.611}, "sites": [["Y", "4g", 0.1427, 0.3261, 0], ["Al", "4e", 0, 0, 0.2497], ["Ge", "4h", 0.1194, 0.6441, 0.5], ["O", "4f", 0, 0.5, 0.2861], ["O", "4g", 0.1614, 0.0534, 0], ["O", "4h", 0.1542, 0.0693, 0.5], ["O", "8i", 0.1058, 0.7875, 0.2545]], "relaxed_in": "r²SCAN", "starting_structure": "a calculated one from the Materials Project"}, "values": {"band_gap_eV": 5.95, "gap_type": "direct", "valence_top_at": "Γ", "conduction_bottom_at": "Γ", "least_direct_gap_eV": 5.95, "band_gap_with_spin_orbit_eV": 5.95}, "ground_state": {"method": "r²SCAN", "program": "dft", "energy_above_hull_meV_per_atom": 0, "band_gap_eV": 4.83, "magnetic_order": "none"}, "notes_on_the_results": {"notes": ["Spin–orbit coupling doesn't change the gap in r²SCAN on this structure, and so is taken not to change HSE06's."], "on_the_method": {"known_error": "In our tests on crystals other than halides to which it gave 4 to 6 eV, HSE06 missed 14 measured band gaps by 0.4 eV on average, nearly always too narrow, and 28 edges of absorption by as much, either way."}}, "run_times": {"this_property": ["HSE06 single point with band energies (32 atoms, 16 k-points, bands at 1 k-point): 24 s on 16 vCPUs (AMD EPYC).", "r²SCAN+SOC single point with band energies (32 atoms, 24 k-points, with a search for the band edges over many further k-points): 16 s on 16 vCPUs (AMD EPYC).", "Together these used 11 vCPU-minutes.", "Of these, the runs added for a study of the band edges with spin–orbit coupling (methods run: r²SCAN+SOC) used 4.3 vCPU-minutes.", "A calculation may also rest on runs that weren't added for it."]}}